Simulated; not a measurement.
{"formula": "AsOCl", "space_group": "P2_1/c", "property": "orbital make-up of the electronic states", "method": {"name": "r²SCAN+rVV10, with Löwdin's projections of the states", "program": "our DFT code", "known_error": "In our tests on 61 crystals, our DFT code and VASP agreed within 0.05 eV on a centre and 1 point on a share nine times in ten, but another choice of orbitals often changes a share by 10 to 60% of itself, and typically moves a centre by 0.1 eV, or by 0.3 for an early metal's d and 0.7 for a metal's p."}, "notes": ["Our DFT code projects the states on free atoms' orbitals, made orthogonal by Löwdin's method, and our own script averages over energy, so counts and shares are approximate.", "A shell's centre is the mean energy of the middle 80% of its filled states, over all its element's atoms, and its marks are the means around their 10% and 90% points. Its count includes its share of the bonds, so a formally empty shell has one too.", "What a shell has below the lowest energy that is counted, as in the 2s bands of N, O and F, is left out, so its count can be short.", "Energies are from the valence-band top, and states are counted down to −12 eV, or −17 for As 4s. A shell may have gaps between its marks, so its centre is a mean and needn't be a level. Weight in a distant band can pull a mark far out, and the centre too.", "The shares of the highest filled and the lowest empty state are means over any states that are degenerate with them. Those within 0.3 eV can differ, since a flatter band nearby can outweigh that state.", "The rest of the states lies in shells that aren't named, such as most elements' outer s, or in no orbital, as between the atoms.", "The remaining notes are on the crystal's structure and ground state.", "The gap in r²SCAN+rVV10 is typically 20 to 30% too narrow, by our tests."], "caution": "The crystal's structure or ground state is in some doubt; see the notes after the results.", "values": {"filled_shells": {"As 4s": {"electrons_per_atom": 1.5, "centre_eV": -7.74, "lower_mark_eV": -12.6, "upper_mark_eV": -1.0}, "As 4p": {"electrons_per_atom": 1.7, "centre_eV": -4.0, "lower_mark_eV": -6.6, "upper_mark_eV": -1.0}, "O 2p": {"electrons_per_atom": 4.9, "centre_eV": -3.79, "lower_mark_eV": -8.6, "upper_mark_eV": -1.3}, "Cl 3p": {"electrons_per_atom": 5.3, "centre_eV": -2.15, "lower_mark_eV": -4.9, "upper_mark_eV": -1.1}}, "shares_within_0.3_eV_of_the_valence_band_top_percent": {"Cl 3p": 32, "O 2p": 27, "As 4p": 22, "As 4s": 18, "the rest": 2}, "shares_within_0.3_eV_of_the_conduction_band_bottom_percent": {"As 4p": 64, "Cl 3p": 21, "As 4s": 4, "O 2p": 1, "the rest": 10}, "shares_of_the_highest_filled_state_percent": {"Cl 3p": 32, "O 2p": 27, "As 4p": 22, "As 4s": 17, "the rest": 2}, "shares_of_the_lowest_empty_state_percent": {"As 4p": 64, "Cl 3p": 20, "As 4s": 4, "O 2p": 1, "the rest": 10}}, "structure": {"cell": {"a": 6.075, "b": 4.478, "c": 10.89, "beta": 118.72}, "sites": [["As", "4e", 0.2102, 0.2019, 0.3085], ["O", "4e", 0.1121, 0.6774, 0.7783], ["Cl", "4e", 0.2739, 0.2391, 0.5293]], "relaxed_in": "r²SCAN+rVV10", "starting_structure": "a calculated one, made by putting other elements into a structure from the Materials Project or the Crystallography Open Database and relaxing it with the learned potential PET-OMat"}, "ground_state": {"method": "r²SCAN+rVV10", "program": "our DFT code", "energy_above_hull_meV_per_atom": 5, "magnetic_order": "none"}, "notes_on_the_results": {"notes": ["The remaining notes are on the crystal's structure and ground state.", "The crystal's relaxation moved far from the starting structure.", "The crystal lies 5 meV per atom above another structure of this formula, one from Alexandria in space group C2."]}, "run_times": {"this_property": ["Our DFT code, r²SCAN+rVV10 single point with density of states (12 atoms, 72 k-points, 702-point k-mesh for the density of states): 15 s on 16 vCPUs (AMD EPYC)."]}}